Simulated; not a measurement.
{"formula": "CaAgRuF6", "space_group": "P4_2nm", "property": "band gap", "method": {"name": "HSE06, without phonons or spin–orbit coupling", "program": "dft", "known_error": "In our one test on a magnet of a 4d or 5d metal HSE06's gap was about 2 eV wider than the measured one, and in 44 magnetic insulators of 3d metals it missed by 0.7 eV on average."}, "notes": ["The least direct gap is taken within one spin.", "HSE06's band edges were sought on its k-mesh, at points where the ground state's bands lie at or near their edges, and where its own levels pointed to a narrower gap. So a place that symmetry doesn't fix is usually taken from those bands, and is only rough.", "Excitations within a partly filled d shell can absorb light far below this gap.", "An atomic sphere holds only a third to three quarters of a 4d or 5d ion's spin.", "Coordinates of k are in the reciprocal axes of the conventional cell.", "The remaining notes are on the crystal's structure and ground state.", "r²SCAN can choose the wrong magnetic order, or give one to a crystal that really has none."], "caution": "The crystal's structure or ground state is in some doubt; see the notes after the results.", "values": {"band_gap_eV": 2.7, "gap_type": "indirect, but nearly direct", "valence_top_at": "A", "conduction_bottom_at": "near k = (0.26, 0.03, 0)", "least_direct_gap_eV": 2.72, "least_direct_gap_at": "Γ", "sizes_of_the_largest_moments_within_atomic_spheres_μB": {"Ru": 0.66}}, "structure": {"cell": {"a": 5.111, "c": 10.389}, "sites": [["Ag", "2a", 0, 0, 0], ["Ca", "2a", 0, 0, 0.3299], ["Ru", "2a", 0, 0, 0.6651], ["F", "4c", 0.1764, 0.1764, 0.5142], ["F", "4c", 0.1905, 0.1905, 0.8071], ["F", "4c", 0.2252, 0.2252, 0.1734]], "relaxed_in": "r²SCAN", "starting_structure": "a calculated one from the Alexandria database"}, "ground_state": {"method": "r²SCAN", "program": "dft", "energy_above_hull_meV_per_atom": 70, "band_gap_eV": 0.83, "magnetic_order": "ferromagnetic", "kind_of_order_is_decided_in_this_method": false}, "notes_on_the_results": {"notes": ["Both edges belong to the minority spin.", "The remaining notes are on the crystal's structure and ground state.", "The magnetic order is undecided, since the lowest states are too close to rank with confidence.", "The ground state leaves out spin–orbit coupling, which is strong on Ru, and can change or remove the moments, and with them the order and any gap."]}, "run_times": {"this_property": ["HSE06 single point with band energies (18 atoms, 32 k-points, bands at 2 k-points, spin-polarised): 65 s on 16 vCPUs (AMD EPYC)."]}}